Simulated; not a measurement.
{"formula": "AgI", "space_group": "F-43m", "property": "the electronic and static permittivities, Born charges and optical vibrations at Γ", "method": {"name": "a repeat of the dielectric response, starting from the crystal as relaxed in r²SCAN+rVV10", "program": "VASP 6.6.1", "run_in": "r²SCAN+rVV10", "the_first_calculation_was_run_in": "r²SCAN+rVV10", "as_run": ["VASP calculated the response to a field from finite fields, and the vibrations at Γ from displacements in r²SCAN+rVV10, for the crystal as our DFT code relaxed it."], "by_quantity": ["birefringence: r²SCAN+rVV10, of the electrons alone, at long wavelengths; in size", "refractive index: r²SCAN+rVV10, of the electrons alone, at long wavelengths"], "the_first_calculation_in_general": "Perturbation theory gives the electronic permittivity and, except in most magnets, the Born charges. Where it can't take the ground state's functional, another stands in. Harmonic vibrations give the ions' part. Against measurements, r²SCAN's electronic permittivity was typically 5% off (HSE06's 2%), at worst 31% high or 66% low, and the top frequency 3%. Across 120 crystals, r²SCAN's static permittivity was typically 4% off below 20, and 21% above. Our DFT code gives the electrons' response and force constants. A repeat uses VASP. Our own scripts take slopes where runs give only forces or Berry phases, impose symmetry and sum rules, find the modes, and apply Gonze and Lee's formulas.", "caveats": ["VASP's response to a field is on a fixed k-mesh, and unlike our DFT code's has no test of its own error."]}, "notes": ["VASP calculated the response to a field from finite fields, and the vibrations at Γ from displacements in r²SCAN+rVV10, for the crystal as our DFT code relaxed it.", "VASP's response to a field is on a fixed k-mesh, and unlike our DFT code's has no test of its own error. We set its finite fields up to 2.5 times as strong as those from which VASP warns of tunnelling."], "values": {"electronic_permittivity": 4.73, "static_permittivity": 6.4, "refractive_index": 2.176, "birefringence": 0, "lowest_optical_vibration_at_Γ_in_cm⁻¹": 103, "highest_vibration_at_Γ_without_the_longitudinal_shift_in_cm⁻¹": 103, "highest_vibration_at_Γ_with_the_longitudinal_shift_in_cm⁻¹": 119}, "structure": {"cell": {"a": 6.518}, "sites": [["Ag", "4a", 0, 0, 0], ["I", "4c", 0.25, 0.25, 0.25]], "relaxed_in": "r²SCAN+rVV10", "starting_structure": "a measured one from the Crystallography Open Database"}, "notes_on_the_results": {"notes": ["Electronic permittivity ε∞, with the ions held: 4.73. Well below the gap and above the vibrations, the mean gives a refractive index of 2.176.", "Born charges in e, as means over directions: Ag +1.20, I −1.20.", "Static permittivity, with the ions free and the cell held: 6.41. The ions' part comes from the vibration at 103 cm⁻¹, whose kinetic energy is 54% Ag and 46% I.", "Optical vibrations at Γ, without the longitudinal shift, in cm⁻¹: 103* (×3). Those marked * are infrared-active. With the field that a long polar wave brings, the highest frequency in any direction is 119 cm⁻¹."]}, "run_times": {"this_calculation": ["VASP, r²SCAN+rVV10 finite-field permittivity and Born charges with their ground state (2 atoms, 6×6×6 k-mesh): 11 min on 16 vCPUs (AMD EPYC).", "VASP, r²SCAN+rVV10 forces in one displaced cell for Γ phonons, 2 runs (2 atoms, 6×6×6 k-mesh): 44 to 50 s each on 16 vCPUs (AMD EPYC).", "Together these used 3.4 vCPU-hours."]}}